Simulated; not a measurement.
{"formula": "LaZr2Pd9", "space_group": "P4/mmm", "property": "Bader charges", "method": {"name": "r²SCAN, with Bader's analysis of the density", "program": "our DFT code", "known_error": "In our tests on over 100 crystals, our DFT code's and VASP's mean charges of an element differed by 0.01 e in the median, and by about 0.3 e at most, in perchlorates, where our DFT code's match a calculation with all the electrons."}, "notes": ["Sites are numbered by element in the order of the structure's list, and are given only where an element's atoms differ by 0.05 e or more.", "A Bader charge is not an oxidation state: in a salt it's usually smaller, and in an alloy it also counts how the atoms share the space.", "Our own script averages the atoms' charges, and gives any maximum of the density on a bond between two like atoms of a non-metal or metalloid to those atoms.", "Electrons between the atoms, as in an electride, count as an atom's unless the density has a maximum there."], "values": {"mean_charges_e": {"La": 1.44, "Zr": 1.81, "Pd": -0.56}, "charges_of_unlike_sites_e": {"Pd1": -0.55, "Pd2": -0.6, "Pd3": -0.55, "Pd4": -0.55}, "mean_basin_volumes_Å3": {"La": 17.8, "Zr": 12.6, "Pd": 17.6}}, "structure": {"cell": {"a": 4.064, "c": 12.205}, "sites": [["La", "1a", 0, 0, 0], ["Zr", "2g", 0, 0, 0.3371], ["Pd", "1c", 0.5, 0.5, 0], ["Pd", "2e", 0, 0.5, 0.5], ["Pd", "2h", 0.5, 0.5, 0.3404], ["Pd", "4i", 0, 0.5, 0.1808]], "relaxed_in": "r²SCAN", "starting_structure": "a calculated one from the Alexandria database"}, "ground_state": {"method": "r²SCAN", "program": "our DFT code", "energy_above_hull_meV_per_atom": 7, "magnetic_order": "none"}, "run_times": {"this_property": ["Our DFT code, r²SCAN single point with Bader charges (12 atoms, 432 k-points): 38 s on 4 vCPUs (AMD EPYC)."]}}